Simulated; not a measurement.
{"fragment": "cyclo[CH(CH3)CH2CH2CH2CH2]", "formula": "C6H12", "face": "PtSi(011)", "about": "Part of a network of reactions for the thermal atomic layer deposition of PtSi on itself. The slab was cut from the crystal at rev-vdW-DF2's lattice (a = 5.657, b = 3.626, c = 5.967 Å), and is 8.2 Å thick, with its lowest 50% of atoms held and Si outermost. In rev-vdW-DF2 it had the lowest surface energy of 37 endings of 9 low-index faces that aren't polar, each in its smallest cell, at chemical potentials midway between those of the film's equilibria with its two neighbouring solids. In rev-vdW-DF2's tests of this slab with Cl, CO and an adatom, a finer k-mesh than the energies' moved an energy of adsorption by up to 0.02 eV (1.4%), and more held layers by 0.11 eV (9.7%), where the percentages are of those energies' mean size.", "method": "Plane-wave PAW DFT. rev-vdW-DF2 made the structures and vibrations, from starts that learned potentials proposed, and r²SCAN+rVV10, optB88-vdW and RPBE are single points on those structures. optB88-vdW is close kin to rev-vdW-DF2, so their agreement shows little, and RPBE has no dispersion, so it binds large fragments too weakly. A star marks what is adsorbed. Each fragment is alone in its cell on a clean face, where a film that grows is crowded and rough. Energies are electronic, with no zero-point energy unless they say so. The slab is Pt48Si48, with its lowest 48 atoms held, in a cell of 1.58 nm² by 25 Å, with a dipole correction. Its k-mesh is 2×2 shifted for structures and 2×2 shifted for energies, which are extrapolated from a Gaussian smearing of 0.2 eV. Each energy had a search for lower electronic states. rev-vdW-DF2's also tested for a magnet, and the other methods have spin only where it found one. Free molecules and solids were relaxed in rev-vdW-DF2 too, in cells and meshes of their own, and each method has one cutoff for them and the slab. Atoms count as bonded within 1.22 times the sum of their covalent radii plus 0.1 Å, and hollows of different stacking aren't told apart. Wavenumbers are with the slab held still, so by the reduced mass the stretch of a bond to one of its atoms is too low, by up to about half where that atom is much the lighter.", "search": "The learned potential PET-MAD relaxed 112 starts, which were made by docking it at random sites. It then tried 96 changes to the lowest. Another learned potential relaxed 144 more starts. DFT relaxed 5 of the proposed structures.", "known_errors": ["Against 9 binding energies of H, O and small molecules on Ru, Rh and Ir, derived from measurements, the mean absolute error was 0.33 eV (29% of the mean size) in rev-vdW-DF2, 0.49 (43%) in r²SCAN+rVV10, 0.33 (29%) in optB88-vdW and 0.29 (25%) in RPBE. In rev-vdW-DF2, all of them were too strong. RPBE's error is mostly that of NH₃ and two alkanes, which it binds too weakly or not at all. In rev-vdW-DF2, 7 differences between them of over 0.2 eV (0.61 on average) were 25% off, and 100% had the right sign. So rev-vdW-DF2 missed our pass mark (0.2 eV and 25%, with differences under 50% off and 85% right in sign). Trends between faces are barely tested. No measured case had a halogen, a precursor or a large ligand, or was on Mo or a compound.", "A random 75 early fragments were searched again, about three times as hard and from another seed. In rev-vdW-DF2 that found a state over 0.1 eV lower (3% of a mean formation energy) in 6 of them, by at most 0.8 eV. The larger ones among them had had about 50 to 65 starts on PET-MAD, where later ones have 112."], "adsorption_energy_eV": {"reaction": "cyclo[CH(CH3)CH2CH2CH2CH2](g) → cyclo[CH(CH3)CH2CH2CH2CH2]*", "rev-vdW-DF2": -0.52, "r²SCAN+rVV10": -0.57, "optB88-vdW": -0.65, "RPBE": 0.3, "range": "0.95 eV, 186% of their mean size (0.13 eV without RPBE)", "signs": "differ, but only by RPBE's"}, "formation_energy_eV": {"reaction": "6 CH4(g) → cyclo[CH(CH3)CH2CH2CH2CH2]* + 6 H2(g)", "rev-vdW-DF2": 3.48, "r²SCAN+rVV10": 3.99, "optB88-vdW": 3.38, "RPBE": 5.15, "range": "1.77 eV, 44% of their mean size (0.61 eV without RPBE)", "signs": "agree"}, "desorption": {"about": "Whole, by detailed balance with an ideal gas, assuming that every collision sticks with no barrier, on 15 sites a nm². It may react sooner. The adsorbate's atoms vibrate harmonically on a rigid slab, with imaginary modes and those under 50 cm⁻¹ raised to that, which understates the entropy of what is loosely bound.", "°C": [200, 300, 400], "rev-vdW-DF2_zero_point_change_on_adsorbing_eV": -0.0, "free_energy_of_adsorption_at_10_Pa_eV": {"rev-vdW-DF2": [0.7, 0.94, 1.18], "r²SCAN+rVV10": [0.65, 0.9, 1.14], "optB88-vdW": [0.57, 0.82, 1.06]}, "log10_rate_constant_per_s": {"rev-vdW-DF2": [11.4, 12.2, 12.7], "r²SCAN+rVV10": [10.9, 11.8, 12.4], "optB88-vdW": [10.0, 11.1, 11.8], "range": [1.4, 1.1, 0.9]}, "unbound_at_this_structure_or_too_weakly_bound_for_a_rate_in": ["RPBE"]}, "in_rev-vdW-DF2": {"bonded": "no bond to the slab", "bonds_to_the_slab_Å": "none, and the nearest contact is 2.87 Å", "own_bonds_Å": {"C1–C5": 1.52, "C5–C7": 1.53, "C7–C10": 1.53, "C10–C13": 1.55, "C5–C16": 1.54, "C13–C16": 1.55}, "bader_charge_e": -0.06, "bader_charges_e": {"C1": 0.02, "C5": 0.05, "C7": 0.03, "C10": 0.03, "C13": 0.03, "C16": 0.03}, "work_function_eV": {"clean": 5.07, "with_it": 4.97}, "largest_move_of_a_slab_atom_Å": 0.03, "wavenumbers_cm-1": "22 32 41 59 69 80 105 201 235 298 419 518 603 736 790 834 872 890 896 945 965 993 1014 1080 1121 1155 1166 1188 1225 1248 1266 1273 1284 1293 1330 1357 1421 1428 1433 1437 1439 1453 2823 2900 2908 2916 2919 2927 2937 2949 2976 2976 2985 2993", "poses_and_their_eV_above_it_on_the_structures_mesh": [["no bond to the slab", 0.0], ["no bond to the slab", 0.02]], "structure_Å": "C1 0.00 0.00 3.03; H2 0.04 0.15 4.12; H3 0.98 0.29 2.62; H4 -0.75 0.70 2.63; C5 -0.35 -1.44 2.70; H6 -0.37 -1.55 1.59; C7 -1.70 -1.94 3.23; H8 -1.78 -1.70 4.31; H9 -2.56 -1.46 2.73; C10 -1.64 -3.45 3.00; H11 -1.92 -3.67 1.96; H12 -2.33 -4.01 3.64; C13 -0.15 -3.83 3.24; H14 0.21 -4.51 2.46; H15 -0.02 -4.36 4.20; C16 0.63 -2.49 3.25; H17 1.57 -2.54 2.66; H18 0.91 -2.21 4.28"}, "run_times": ["a search for a fragment's poses with the learned potential PET-MAD (114 atoms): 777 s on 16 vCPUs (AMD EPYC).", "relaxations with a learned potential, and not DFT (114 atoms): 23 s on one shared H100.", "rev-vdW-DF2 relaxation of a slab, 6 runs (96 to 114 atoms): 43 to 618 s each on 16 vCPUs (AMD EPYC, Intel Xeon).", "rev-vdW-DF2 single point on a slab, with a search for lower electronic states, 3 runs (96 to 114 atoms): 25 to 295 s each on 16 vCPUs (AMD EPYC).", "r²SCAN+rVV10 single point on a slab, with a search for lower electronic states, 2 runs (96 to 114 atoms): 137 to 505 s each on 16 vCPUs (AMD EPYC, Intel Xeon).", "optB88-vdW single point on a slab, with a search for lower electronic states, 2 runs (96 to 114 atoms): 42 to 60 s each on 16 vCPUs (AMD EPYC).", "RPBE single point on a slab, with a search for lower electronic states, 2 runs (96 to 114 atoms): 25 to 32 s each on 16 vCPUs (AMD EPYC).", "rev-vdW-DF2 force constants of an adsorbate by finite differences in the DFT code, 3 runs (114 atoms): 1,015 to 1,113 s each on 16 vCPUs (AMD EPYC, Intel Xeon)."]}